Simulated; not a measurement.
{"formula": "AgFeSe2", "space_group": "I-42d", "property": "formation and cohesive energy", "units": {"formation energy": "eV per atom", "cohesive energy": "eV per atom"}, "notes": ["These energies are for 0 K, without zero-point motion, and without spin–orbit coupling unless their method names it.", "The starting structure is a calculated one from the Alexandria database, with 8 atoms in the primitive cell.", "Each ground state has the lowest of a few collinear magnetic orders, which needn't be the real crystal's.", "A method without structure_from relaxed the crystal itself. Its time sums all of its runs on this crystal, with any search of magnetic orders. A method with structure_from starts from that ground state, whose runs its time leaves out, and so does one with relaxed_again_from, which then relaxes the crystal by its own method. Runs on elements and free atoms, which many crystals share, are mostly left out too. Machines differ, so like runs' times can differ severalfold. K-points are counted before symmetry."], "notes_on_several_methods": [{"methods": ["LDA", "AM05", "PBEsol", "optB88-vdW", "PBE+D3", "rev-vdW-DF2", "revPBE+D3", "rVV10", "vdW-DF-cx", "vdW-DF3-opt2"], "note": "The ground state's runs didn't search the filling of the open d or f shell, so a state of lower energy, perhaps with a gap, may have been missed."}], "calculated": {"the local density approximation": [{"method": "LDA", "program": "our DFT code", "notes": ["Its PAW files were made for PBE, and in tests two programs' LDA formation energies typically differed by 0.01 eV per atom, and by 0.02 in oxides."], "values": {"formation energy": -0.03}, "magnetic_order": "antiferromagnetic", "vCPU_hours": 2.9, "longest_run": "Our DFT code, LDA relaxation (8 atoms, 576 k-points, spin-polarised, 5 steps): 79 s on 16 vCPUs (Intel Xeon)"}], "GGAs": [{"method": "AM05", "program": "VASP 6.6.1", "values": {"formation energy": -0.094}, "magnetic_order": "antiferromagnetic", "notes_on_the_results": {"notes": ["Its formation energy is from fcc Ag (space group Fm-3m), hcp Fe (space group P6_3/mmc, antiferromagnetic in AM05, unlike the real metal; AM05 puts this form 46 meV per atom lower than bcc Fe) and trigonal Se (space group P3_121)."]}}, {"method": "BLYP", "program": "our DFT code", "values": {"formation energy": -0.275}, "magnetic_order": "antiferromagnetic, undecided", "vCPU_hours": 1.1, "longest_run": "Our DFT code, BLYP relaxation (8 atoms, 200 k-points, spin-polarised, 6 steps): 51 s on 4 vCPUs (AMD EPYC)"}, {"method": "PBE", "program": "VASP 6.6.1", "values": {"formation energy": -0.175}, "magnetic_order": "antiferromagnetic"}, {"method": "PBE", "program": "our DFT code", "values": {"formation energy": -0.179}, "magnetic_order": "antiferromagnetic", "vCPU_hours": 0.8, "longest_run": "Our DFT code, PBE single point (16 atoms, 100 k-points, spin-polarised, light settings): 48 s on 4 vCPUs (AMD EPYC)"}, {"method": "PBEsol", "program": "our DFT code", "values": {"formation energy": -0.1}, "magnetic_order": "antiferromagnetic", "vCPU_hours": 2.1, "longest_run": "Our DFT code, PBEsol single point with band energies (8 atoms, 600 k-points, bands at 641 k-points, spin-polarised): 98 s on 16 vCPUs (AMD EPYC)", "notes_on_the_results": {"notes": ["Its formation energy is from fcc Ag (space group Fm-3m), hcp Fe (space group P6_3/mmc, antiferromagnetic in PBEsol, unlike the real metal; PBEsol puts this form 37 meV per atom lower than bcc Fe) and trigonal Se (space group P3_121)."]}}, {"method": "PBEsol", "program": "VASP 6.6.1", "values": {"formation energy": -0.097}, "magnetic_order": "antiferromagnetic", "notes_on_the_results": {"notes": ["Its formation energy is from fcc Ag (space group Fm-3m), hcp Fe (space group P6_3/mmc, antiferromagnetic in PBEsol, unlike the real metal; PBEsol puts this form 36 meV per atom lower than bcc Fe) and trigonal Se (space group P3_121)."]}}, {"method": "revPBE", "program": "our DFT code", "values": {"formation energy": -0.177}, "magnetic_order": "antiferromagnetic", "vCPU_hours": 1.1, "longest_run": "Our DFT code, revPBE relaxation (8 atoms, 200 k-points, spin-polarised, 7 steps): 52 s on 4 vCPUs (AMD EPYC)"}, {"method": "RPBE", "program": "our DFT code", "values": {"formation energy": -0.182}, "magnetic_order": "antiferromagnetic", "vCPU_hours": 0.96, "longest_run": "Our DFT code, RPBE relaxation (8 atoms, 200 k-points, spin-polarised, 7 steps): 54 s on 4 vCPUs (AMD EPYC)"}], "GGAs with dispersion forces": [{"method": "BEEF-vdW", "program": "VASP 6.6.1", "values": {"formation energy": -0.196}, "magnetic_order": "antiferromagnetic"}, {"method": "optB88-vdW", "program": "VASP 6.6.1", "values": {"formation energy": -0.16}, "magnetic_order": "antiferromagnetic"}, {"method": "PBE+D3", "program": "our DFT code", "values": {"formation energy": -0.151}, "magnetic_order": "antiferromagnetic", "vCPU_hours": 1.1, "longest_run": "Our DFT code, PBE+D3 single point with band energies (8 atoms, 200 k-points, bands at 642 k-points, spin-polarised): 1.8 min on 16 vCPUs (Intel Xeon)"}, {"method": "rev-vdW-DF2", "program": "VASP 6.6.1", "values": {"formation energy": -0.125}, "magnetic_order": "antiferromagnetic"}, {"method": "revPBE+D3", "program": "our DFT code", "values": {"formation energy": -0.156}, "magnetic_order": "antiferromagnetic", "vCPU_hours": 1.8, "longest_run": "Our DFT code, revPBE+D3 relaxation (16 atoms, 128 k-points, spin-polarised, 12 steps): 61 s on 16 vCPUs (AMD EPYC)"}, {"method": "rVV10", "program": "VASP 6.6.1", "values": {"formation energy": -0.123}, "magnetic_order": "antiferromagnetic"}, {"method": "vdW-DF-cx", "program": "VASP 6.6.1", "values": {"formation energy": -0.084}, "magnetic_order": "antiferromagnetic, undecided"}, {"method": "vdW-DF2", "program": "VASP 6.6.1", "values": {"formation energy": -0.258}, "magnetic_order": "antiferromagnetic"}, {"method": "vdW-DF3-opt2", "program": "VASP 6.6.1", "values": {"formation energy": -0.117}, "magnetic_order": "antiferromagnetic, undecided"}], "meta-GGAs": [{"method": "LAK", "program": "VASP 6.6.1", "values": {"formation energy": -0.393}, "magnetic_order": "antiferromagnetic"}, {"method": "MS2", "program": "VASP 6.6.1", "values": {"formation energy": -0.114}, "magnetic_order": "antiferromagnetic"}, {"method": "OFR2", "program": "VASP 6.6.1", "notes": ["In our tests this functional took one or more elements, which it isn't run on, to energies that seem too low by over 0.1 eV per atom. A compound could do the same."], "values": {"formation energy": -0.189}, "magnetic_order": "antiferromagnetic"}, {"method": "revTPSS", "program": "VASP 6.6.1", "notes": ["In our tests this functional took one or more elements, which it isn't run on, to energies that seem too low by over 0.1 eV per atom. A compound could do the same."], "values": {"formation energy": -0.046}, "magnetic_order": "antiferromagnetic"}, {"method": "r²SCAN", "program": "our DFT code", "values": {"formation energy": -0.318, "cohesive energy": 3.47}, "magnetic_order": "antiferromagnetic", "vCPU_hours": 0.78, "longest_run": "Our DFT code, r²SCAN single point (16 atoms, 108 k-points, spin-polarised, light settings): 37 s on 16 vCPUs (AMD EPYC)"}, {"method": "r²SCAN", "program": "VASP 6.6.1", "values": {"formation energy": -0.319, "cohesive energy": 3.47}, "magnetic_order": "antiferromagnetic"}, {"method": "r²SCAN", "program": "ABINIT 10.8.3", "values": {"formation energy": -0.314}, "magnetic_order": "antiferromagnetic"}, {"method": "r²SCAN+D3", "program": "our DFT code", "values": {"formation energy": -0.308}, "magnetic_order": "antiferromagnetic", "vCPU_hours": 1.5, "longest_run": "Our DFT code, r²SCAN+D3 relaxation (8 atoms, 200 k-points, spin-polarised, 4 steps): 74 s on 16 vCPUs (AMD EPYC)"}, {"method": "r²SCAN+D4", "program": "our DFT code", "values": {"formation energy": -0.313}, "magnetic_order": "antiferromagnetic", "vCPU_hours": 1.1, "longest_run": "Our DFT code, r²SCAN+D4 relaxation (8 atoms, 200 k-points, spin-polarised, 4 steps): 82 s on 16 vCPUs (Intel Xeon)"}, {"method": "r²SCAN+rVV10", "program": "our DFT code", "values": {"formation energy": -0.281, "cohesive energy": 3.66}, "magnetic_order": "antiferromagnetic", "vCPU_hours": 1.2, "longest_run": "Our DFT code, r²SCAN+rVV10 relaxation (8 atoms, 200 k-points, spin-polarised, 4 steps): 71 s on 16 vCPUs (AMD EPYC)"}, {"method": "r²SCAN-L", "program": "VASP 6.6.1", "notes": ["In our tests this functional took one or more elements, which it isn't run on, to energies that seem too low by over 0.1 eV per atom. A compound could do the same."], "values": {"formation energy": -0.267}, "magnetic_order": "antiferromagnetic"}], "hybrid functionals": [{"method": "B3LYP", "program": "our DFT code", "values": {"formation energy": -0.452}, "magnetic_order": "antiferromagnetic", "vCPU_hours": 5.9, "longest_run": "Our DFT code, B3LYP relaxation (8 atoms, 75 k-points, spin-polarised, 6 steps): 3.9 min on 16 vCPUs (Intel Xeon)"}, {"method": "HSE06", "program": "our DFT code", "values": {"formation energy": -0.406}, "magnetic_order": "antiferromagnetic", "vCPU_hours": 4.0, "longest_run": "Our DFT code, HSE06 single point (8 atoms, 75 k-points, spin-polarised): 3.1 min on 16 vCPUs (AMD EPYC)"}, {"method": "HSE06+D3", "program": "our DFT code", "values": {"formation energy": -0.378}, "magnetic_order": "antiferromagnetic", "vCPU_hours": 8.7, "longest_run": "Our DFT code, HSE06+D3 single point (8 atoms, 75 k-points, spin-polarised): 5.7 min on 16 vCPUs (Intel Xeon)"}, {"method": "HSEsol", "program": "our DFT code", "values": {"formation energy": -0.362}, "magnetic_order": "antiferromagnetic", "vCPU_hours": 10, "longest_run": "Our DFT code, HSEsol relaxation (8 atoms, 75 k-points, spin-polarised, 4 steps): 8.1 min on 16 vCPUs (Intel Xeon)"}, {"method": "PBE0", "program": "our DFT code", "values": {"formation energy": -0.41}, "magnetic_order": "antiferromagnetic", "vCPU_hours": 7.8, "longest_run": "Our DFT code, PBE0 single point (8 atoms, 75 k-points, spin-polarised): 10 min on 16 vCPUs (Intel Xeon)"}, {"method": "r²SCAN0", "program": "our DFT code", "values": {"formation energy": -0.515}, "magnetic_order": "antiferromagnetic", "vCPU_hours": 5.8, "longest_run": "Our DFT code, r²SCAN0 single point (8 atoms, 75 k-points, spin-polarised): 5.5 min on 16 vCPUs (Intel Xeon)"}, {"method": "r²SCANh", "program": "our DFT code", "values": {"formation energy": -0.393}, "magnetic_order": "antiferromagnetic", "vCPU_hours": 7.8, "longest_run": "Our DFT code, r²SCANh relaxation (8 atoms, 75 k-points, spin-polarised, 4 steps): 8.7 min on 16 vCPUs (Intel Xeon)"}]}, "without_a_value": [{"methods": ["SCAN in VASP"], "why": "Our set-up doesn't run it."}, {"methods": ["optB86b-vdW in VASP"], "why": "It ran, and gave no value of this that we count. Its report says: Elemental Fe couldn't be calculated in optB86b-vdW, so there is no formation energy."}, {"methods": ["PBE+U in our DFT code"], "why": "It ran, and gave no value of this that we count."}]}